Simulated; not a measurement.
{"property": "XPS core-level shifts at a defect", "host": "bixbyite Y₂O₃", "formula": "Y2O3", "space_group": "Ia-3", "defect": "Hf on a site of Y next to Hf on a site of Y", "symbol": "Hf_Y–Hf_Y(0)", "charge": 0, "series": ["Core-level shifts of Hf in bixbyite Y₂O₃", "Core-level shifts of the host's atoms around a guest on a site of Y next to Hf on a site of Y in bixbyite Y₂O₃"], "method": "Every value is calculated by DFT, and not measured, in the plane-wave PAW program VASP 6.6.1. The cell has 160 sites, on a lattice from r²SCAN in our DFT code, with one mean-value k-point, a cutoff of 410 eV and the PAW files Hf_sv_GW, O and Y_sv. The start is the lowest state of this charge in an earlier search of many sites, shapes and spins, in r²SCAN and HSE06. Its relaxation is in the meta-GGA r²SCAN, as a closed shell. That state's bonds, charges and core levels are used to choose at most three atoms, within 5.5 Å of the defect. On that structure, r²SCAN, the screened hybrid HSE06 and the GGA PBEsol give each one's binding energy as the difference of two total energies (ΔSCF), without and with a whole core hole. Its electron leaves the cell, the valence electrons relax, and the atoms and the other core electrons are held. The hole has no spin, and there is no spin–orbit coupling. Such an energy holds a constant of the PAW file, so only its shift is given, from a reference in the same supercell. Our own code aligns each cell with the perfect one by its far atoms' core levels, and takes out the potential of a charged defect's images, as Kumagai and Oba's point charges (Phys. Rev. B 89, 195205) in the crystal's calculated static permittivity. Bader charges are from critic2, with the smooth valence density summed in the whole density's basins, so they can differ from all-electron ones. The warm-ups start from neutral atoms' density, which in a charged cell draws a harmless warning from VASP's mixer (BRMIX).", "definitions": "A positive shift is to a higher binding energy. It's that between two peaks of one sample, with one Fermi level, in the limit of few defects. A defect that moves the Fermi level also moves all the peaks together, which isn't counted. A charged defect's own potential is counted, with no screening by free carriers or by a nearby defect of the other sign. The initial-state part is from the Kohn–Sham core level in the ground state, and the screening part is the rest, which is negative where the electrons screen the hole better than at the reference. The final state is the one that an SCF with a closed shell reached, and there are no satellites, widths or intensities. Few atoms lie beside a dilute defect, so a shift doesn't show that its peak could be seen. A small v is a vacancy.", "lab_check": "This method missed its lab check, whose mark was a mean miss of 25%. On 36 shifts of a host's atom with one or two known bonds changed, r²SCAN's mean miss was 0.63 eV, or 56% of the measured shifts' mean size (59% in HSE06 and 52% in PBEsol). Of the 34 that were measured at 0.3 eV or more, it gave 33 the right sign and 1 almost no shift, but it gave the smaller shift of Si–H in silicon the wrong sign. All are lines of O, C, Si, Ge or As, so no metal's line was checked, and none was measured at a lone defect in a bulk crystal. They are of the same bond at a surface, at an interface or in a film, where its strain, screening and charge differ. Our shift was too large in 13 of the 14 where our defect was charged (mostly O–H), and too small in 15 of the 22 where it was neutral. On 6 shifts between two forms of a guest, mostly in heavily doped or implanted samples, r²SCAN's mean miss was 2.55 eV (89%), with every sign right. Most of that miss is from two shifts in SiO₂ between forms of opposite charge, which it made about 2.5 times too large.", "known_error": "In our tests in r²SCAN, a cell about twice as large moved 35 shifts at 16 charged defects by a mean 0.02 eV (1.5% of their mean size) and at most 0.08, and 12 shifts at 6 neutral ones by a mean 0.04 eV (6%) and at most 0.15, at a deep defect in silicon. A cutoff of 600 eV with harder PAW files for the light elements moved 20 shifts by a mean 0.01 eV (0.7%). Like atoms' core levels in the perfect cells differ by up to 0.04 eV, and mostly by under 0.01, so a shift of under 0.1 eV means little. Searching 61 defects again, with three times the random moves, found a lower state at 7 of their 183 stable charges (4%).", "notes": ["In our tests on a few gas molecules, this PAW file for Hf, with its frozen core, made Hf 4f shifts from the HfO₂ molecule's line about 0.3 eV (19%) larger than all-electron ΔSCF's in PySCF."], "lines": [{"line": "Hf 4f", "atom": "Hf1", "which": "the defect's own Hf", "neighbours_in_r²SCAN": "5 O at 2.06 to 2.34 Å", "Bader_charge_in_r²SCAN_e": 1.73, "against": "the line of Hf_Y(+1) in the same crystal", "shift_eV": {"r²SCAN": -1.55, "HSE06": -1.66, "PBEsol": -1.24}, "agreement_between_methods": "The three methods agree on the sign. They span 0.42 eV, or 28% of their mean size.", "parts_in_r²SCAN_eV": {"initial_state": -0.96, "screening": -0.59}, "alignment_and_images_included_in_r²SCAN_eV": -0.18, "reference_sites_in_r²SCAN": [{"neighbours": "6 O at 2.09 to 2.19 Å", "Bader_charge_e": 2.6}]}, {"line": "Hf 4f", "atom": "Hf2", "which": "the defect's own Hf", "neighbours_in_r²SCAN": "6 O at 2.02 to 2.21 Å", "Bader_charge_in_r²SCAN_e": 2.59, "against": "the line of Hf_Y(+1) in the same crystal", "no_value": {"r²SCAN": "With the core hole, the electrons didn't pass our tests of convergence."}}, {"line": "O 1s", "atom": "O3", "which": "the O whose bonds the defect changes most, or one of several such, which is on or near a site of its own, 2.0 Å from the nearest part of the defect", "neighbours_in_r²SCAN": "1 Hf at 2.02 Å and 2 Y at 2.24 to 2.30 Å", "Bader_charge_in_r²SCAN_e": -1.4, "against": "the line of O in the perfect crystal", "shift_eV": {"r²SCAN": -0.18, "HSE06": -0.18, "PBEsol": -0.19}, "agreement_between_methods": "The three methods agree on the sign. They span 0.01 eV, or 5% of their mean size.", "parts_in_r²SCAN_eV": {"initial_state": -0.04, "screening": -0.14}, "alignment_and_images_included_in_r²SCAN_eV": 0.09, "reference_sites_in_r²SCAN": [{"neighbours": "4 Y at 2.25 to 2.33 Å", "Bader_charge_e": -1.47}]}], "structure_in_r²SCAN": {"shape": "One Hf lies 0.48 Å from a 6-fold site of Y, with 5 O at 2.06 to 2.34 Å. One Hf lies on a 6-fold site of Y, with 6 O at 2.02 to 2.21 Å. Those two atoms are 4.50 Å apart. The site of Y that holds Hf is of kind 2 of 2, which has 6 O at 2.25 to 2.33 Å in the perfect crystal. The site of Y that holds Hf is of kind 2 of 2, which has 6 O at 2.25 to 2.33 Å in the perfect crystal.", "largest_force_eV_per_Å": 0.03, "triplet_above_the_closed_shell_at_this_structure_and_k_point_eV": 0.93, "nearest_and_most_shifted_atoms": {"columns": "atom, x, y and z (Å from the defect's middle), Bader charge (e), and initial-state shift (eV; Hf 4f, O 1s and Y 3d) from its own site in the perfect crystal, or for one of the defect's own atoms from its reference", "rows": ["Hf1 -0.054 -1.695 -1.481 +1.73 -0.96", "Hf2 0.054 1.695 1.481 +2.59 -0.40", "O3 -1.109 0.236 0.710 -1.40 -0.04", "O4 1.276 -2.245 -0.007 -1.43 +0.23", "O5 1.283 -0.330 -2.280 -1.44 +0.28", "O6 -1.424 2.405 2.787 -1.43 +0.36", "O7 -1.204 -2.746 -2.893 -1.43 +0.14", "O8 1.153 0.153 2.425 -1.44 +0.32", "O9 1.572 2.354 0.155 -1.44 +0.37", "O10 -1.114 2.885 0.057 -1.45 +0.29", "O11 -1.409 -2.726 -0.096 -1.46 +0.31", "O12 1.288 2.890 2.872 -1.45 +0.25", "O13 -1.436 -0.033 -2.378 -1.46 +0.09", "Y14 -2.593 -4.014 -1.581 +2.20 +0.08", "Y15 0.196 -4.294 -3.738 +2.10 -0.23", "Y16 -2.501 1.241 -0.828 +2.21 +0.21"]}, "references": {"Hf_Y(+1)": "One Hf lies on a 6-fold site of Y, with 6 O at 2.09 to 2.19 Å. The site of Y that holds Hf is of kind 2 of 2, which has 6 O at 2.25 to 2.33 Å in the perfect crystal."}, "primitive_cell_Å": ["5.3045 5.3045 5.3045", "5.3045 -5.3045 -5.3045", "-5.3045 5.3045 -5.3045"], "supercell_matrix": [[-1, 1, 0], [0, -1, 1], [1, 2, 1]], "nearest_image_Å": 15}, "run_times": ["r²SCAN relaxation in VASP, with core levels and a triplet's single point, 2 runs (160 atoms): 1,723 to 2,427 s each on 16 vCPUs (AMD EPYC).", "r²SCAN relaxation of the perfect cell in VASP, with core levels and Bader charges (160 atoms): 566 s on 16 vCPUs (AMD EPYC).", "r²SCAN single point in VASP, and its Bader charges in critic2, 3 runs (160 atoms): 401 to 779 s each on 16 vCPUs (AMD EPYC).", "r²SCAN single points without a core hole and with each, in VASP, from a semilocal warm-up, 3 runs (160 atoms): 897 to 3,727 s each on 16 vCPUs (AMD EPYC, Intel Xeon).", "HSE06 single point without a core hole, in VASP, from a semilocal warm-up, 3 runs (160 atoms): 3,229 to 3,844 s each on 16 vCPUs (AMD EPYC, Intel Xeon).", "HSE06 single point with a core hole, in VASP, from a semilocal warm-up, 4 runs (160 atoms): 2,948 to 4,084 s each on 16 vCPUs (AMD EPYC, Intel Xeon).", "PBEsol single points without a core hole and with each, in VASP, from a semilocal warm-up, 3 runs (160 atoms): 484 to 3,292 s each on 16 vCPUs (AMD EPYC).", "PBEsol single point without a core hole, in VASP, from a semilocal warm-up (160 atoms): 256 s on 16 vCPUs (AMD EPYC)."]}